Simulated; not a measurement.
{"formula": "Pt5AlSi", "space_group": "P4/mmm", "property": "optical response and colour of a metal", "method": {"name": "r²SCAN", "program": "dft", "known_error": "In our tests on 21 metals, its reflectance near 633 nm missed the measured one by 4 percentage points in the median, but by 19 to 28 in copper, TiN and AuAl₂, and in an earlier test by 38 in VN."}, "notes": ["The spectrum is that of independent particles, without local fields or spin–orbit coupling. The free electrons' damping isn't calculated, but taken as 0.1 eV. The transitions between bands are smeared by 0.1 eV, and their lifetimes, which would smooth peaks and dips, are left out.", "A reflectance is a flat surface's at normal incidence, and the colour is that of its mirror reflection in daylight. They and ε are means over polarisations. The film is free-standing and has that mean ε, and the sunlight is AM1.5G. The sphere is far smaller than the wavelength, and a value for a range is a mean over photon energy.", "The lowest plasmon is taken as the first energy at which ε₁ rises through zero with an ε₂ under 2, or under 5 if that zero is sharp. The strongest peak of energy loss can lie far higher. Over 8 eV ε₁ often grazes zero, so the plasmon can be many eV wide, and another zero could have counted. Its energy hasn't been tested against measurement."], "structure": {"cell": {"a": 3.905, "c": 6.915}, "sites": [["Pt", "1a", 0, 0, 0], ["Pt", "4i", 0, 0.5, 0.2862], ["Al", "1c", 0.5, 0.5, 0], ["Si", "1b", 0, 0, 0.5]], "relaxed_in": "r²SCAN", "starting_structure": "a calculated one from the Alexandria database"}, "values": {"unscreened_plasma_energy_of_free_electrons_eV": 4.5, "least_unscreened_plasma_energy_over_polarisations_eV": 4.37, "polarisation_of_plasmon_and_onset": "none, as they are those of the mean ε", "lowest_plasmon_eV": 18.6, "interband_onset_eV": null, "reflectance_percent": {"450 nm": 61, "550 nm": 58, "633 nm": 61, "650 nm": 62}, "permittivity_at_633_nm": {"ε1": -2.9, "ε2": 29}, "interband_ε2": {"0.5 eV": 31, "0.75 eV": 25, "1 eV": 21, "1.25 eV": 25, "1.5 eV": 40, "2 eV": 28, "3 eV": 17, "5 eV": 6.9}, "plasmonic_quality_−ε1/ε2_at_633_nm": 0.1, "colour_CIELAB": {"L*": 81, "a*": 2, "b*": -2, "C*": 3}, "sunlight_absorbed_by_an_opaque_piece_percent": 40, "daylight_through_a_10_nm_film_percent": 16, "width_of_hyperbolic_range_eV": 0.0, "absorption_of_a_small_sphere_in_water_um2_per_um3": {"400 to 700 nm": 11, "700 to 1350 nm": 3.4}, "mean_interband_ε2_from_800_to_2500_nm": 27}, "ground_state": {"method": "r²SCAN", "program": "dft", "energy_above_hull_meV_per_atom": 11, "magnetic_order": "none"}, "notes_on_the_results": {"notes": ["The free electrons' plasma energy is 4.50 eV (4.6 across c and 4.4 along c). The mean ε₁ first rises through zero at 0.87 eV, but with an ε₂ of 26 that is too damped to count as a plasmon. The lowest zero that is sharp, or has little loss, is the plasmon at 18.60 eV.", "Up to 8 eV, the mean ε₂ of the transitions between bands has a local peak of 44 at 1.6 eV. It is already over 1 at 0.3 eV, the lowest energy that is looked at, so no onset is given. A clear window, in which it stays under 1 just above the plasmon, is looked for only where the plasmon lies under 5 eV.", "At 633 nm, depending on the polarisation, it reflects 59% across c and 65% along c, a contrast of 5 points by the unrounded values.", "The absorption of a small sphere of it in water has no strong, clear peak between 0.5 and 5 eV, but rises to 65 μm² per μm³ by 5 eV. The sphere's plasmon needs ε₁ near −3.5 and a small ε₂.", "From 2.14 eV to 2.55 eV, ε₁ is negative for one polarisation and positive for another, and that is the widest of several such stretches. But to count as hyperbolic it has to be larger in size than ε₂ in both, and no such range is 0.05 eV wide. Within that stretch it comes nearest at 2.32 eV, where ε is 2.0 + 24i across c and −8.3 + 28i along c."]}, "run_times": {"this_property": ["r²SCAN single point with independent-particle optics (7 atoms, 576 k-points, 108 bands, k·p interpolation between the k-points): 63 s on 4 vCPUs (AMD EPYC)."]}}